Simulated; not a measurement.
{"formula": "Sr2CdZnO2Se2", "space_group": "P3m1", "property": "vacancy", "of": {"defect": "Sr vacancy", "site": ["Sr", "1b", "1/3", "2/3", 0.479], "charge": 0}, "method": {"name": "r²SCAN supercell, relaxed in a fixed cell", "program": "dft", "known_error": "In 25 pure metals the vacancy's energy was 0.3 eV from the measured one on average and up to 1.1 eV off, and five vacancies other than O's in compounds with a gap were 0.2 to 1.1 eV too low; no alloy or metallic compound was checked, and of magnetic compounds only two oxides, whose O vacancies were 0.3 and 0.9 eV too high."}, "notes": ["It is in a supercell of 72 atoms that repeats every 12.2 Å.", "In the compound the chemical potential of Sr is at most its element's, and wherever it is lower, the vacancy costs less by as much.", "Only the neutral defect was calculated, though in a crystal with a gap a charged one may cost less.", "An element's sites are numbered in the order in which the structure lists them.", "The remaining notes are on the crystal's structure and ground state.", "The gap of an oxide of Zn, Cd, In or tetravalent Sn in r²SCAN is often half the real one."], "caution": "Some of these results are doubtful; see the notes after them.", "values": {"formation_energy_with_its_atom_put_in_its_element_eV": 7.96, "the_same_with_no_atom_moved_eV": 9.12, "element_as": "fcc Sr (space group Fm-3m, ferromagnetic in r²SCAN, unlike the real metal; the moments lower that metal by about 8 meV per Sr atom)", "change_of_net_moment_muB": null}, "structure": {"cell": {"a": 4.071, "c": 12.198}, "sites": [["Sr", "1a", 0, 0, 0], ["Sr", "1b", "1/3", "2/3", 0.479], ["Cd", "1c", "2/3", "1/3", 0.7105], ["Zn", "1c", "2/3", "1/3", 0.21], ["O", "1c", "2/3", "1/3", 0.0558], ["O", "1c", "2/3", "1/3", 0.5362], ["Se", "1a", 0, 0, 0.2856], ["Se", "1b", "1/3", "2/3", 0.8091]], "relaxed_in": "r²SCAN", "starting_structure": "a calculated one from the Open Quantum Materials Database"}, "ground_state": {"method": "r²SCAN", "program": "dft", "energy_above_hull_meV_per_atom": 13, "magnetic_order": "none"}, "notes_on_the_results": {"notes": ["Of the sites that DFT relaxed, the cheapest is Sr2.", "Relaxing moves the nearest atoms: 3 O by 0.56 Å outwards.", "It has a moment of 0.77 μB. This cell's electrons don't divide between the spins in whole numbers, as a lone defect's would, so its moment is unsure. The crystal's gap in r²SCAN is 2.12 eV, and the vacancy leaves 2.0 holes in the valence band or near it. Electrons or holes crowd the band of so small a cell, and an estimate of that, 0.38 eV, has been taken off the energy. Even so, the vacancy's energy can lie 0.5 eV from a lone one's.", "Many real oxides, nitrides and halides trap a hole on one or two anions beside a cation's vacancy, and a functional without exact exchange tends to spread it. So such a vacancy's empty levels may lie much deeper in the gap, and nothing here shows that it is a shallow acceptor.", "A learned potential (PET-OMat) gave DFT its first guesses, and found no other low minimum by pushing the atoms around this vacancy. From the undistorted crystal, DFT reached the same energy. Also relaxed: Sr1, 0.49 eV higher (its largest move is O's 0.40 Å)."]}, "run_times": {"this_property": ["The learned potential PET-OMat, relaxations of a supercell with a vacancy (71 atoms, 2 defect positions): 40 s on 16 vCPUs (Intel Xeon).", "r²SCAN relaxation in a fixed cell, 9 runs (4 k-points): from 21 s (71 atoms, 6 steps) to 1.7 min (71 atoms, spin-polarised, 5 steps) on 16 vCPUs (Intel Xeon), summing to 6.3 min.", "r²SCAN single point, 11 runs (71 atoms, spin-polarised): from 26 s (4 k-points) to 84 s (16 k-points) on 16 vCPUs (Intel Xeon), summing to 7.5 min.", "r²SCAN single point, 2 runs (8 atoms): 7 s (36 k-points) and 10 s (144 k-points) on 4 vCPUs (Intel Xeon).", "Together these used 3.9 vCPU-hours.", "Its runs, timed or not, include those on the perfect crystal, but not any shared ones behind its element's energy."]}}